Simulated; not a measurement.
{"formula": "La3FeBr3", "space_group": "P2_1/m", "property": "Bader charges", "method": {"name": "r²SCAN+rVV10, with Bader's analysis of the density", "program": "our DFT code", "known_error": "In our tests on over 100 crystals, our DFT code's and VASP's mean charges of an element differed by 0.01 e in the median, and by about 0.3 e at most, in perchlorates, where our DFT code's match a calculation with all the electrons."}, "notes": ["Sites are numbered by element in the order of the structure's list, and are given only where an element's atoms differ by 0.05 e or more.", "A Bader charge is not an oxidation state: in a salt it's usually smaller, and in an alloy it also counts how the atoms share the space.", "Our own script averages the atoms' charges, and gives any maximum of the density on a bond between two like atoms of a non-metal or metalloid to those atoms.", "The remaining notes are on the crystal's structure and ground state.", "Without a U, the gap in r²SCAN+rVV10 of a compound with moments on an open d shell can be several times too narrow.", "r²SCAN+rVV10 can choose the wrong magnetic order, or give one to a crystal that really has none.", "r²SCAN puts the magnetic metals Cr, Fe and Co too low in energy beside many of their compounds, so this crystal's energy above the hull may be too high."], "caution": "Some of these results are doubtful; see the notes after them.", "structure": {"cell": {"a": 9.076, "b": 4.233, "c": 11.525, "beta": 94.38}, "sites": [["La", "2e", 0.098, 0.25, 0.3958], ["La", "2e", 0.1276, 0.25, 0.8411], ["La", "2e", 0.6569, 0.25, 0.3577], ["Fe", "2e", 0.1302, 0.25, 0.6527], ["Br", "2e", 0.1246, 0.25, 0.1225], ["Br", "2e", 0.6202, 0.25, 0.6279], ["Br", "2e", 0.6285, 0.25, 0.0991]], "relaxed_in": "r²SCAN+rVV10", "starting_structure": "a calculated one from the Alexandria database"}, "values": {"mean_charges_e": null}, "ground_state": {"method": "r²SCAN+rVV10", "program": "our DFT code", "energy_above_hull_meV_per_atom": 63, "magnetic_order": "antiferromagnetic"}, "notes_on_the_results": {"notes": ["A run for this analysis departs from the ground state's: a moment differs by 0.37 μB. So one of the two isn't converged, or they are in different states. For that reason its figures, which follow, don't count as the crystal's values.", "Bader charges, in e, as each element's mean: La +1.31, Fe −1.65 and Br −0.76.", "Where an element's atoms differ, their charges by site are: La1 +1.26, La2 +1.25, La3 +1.42, Br1 −0.76, Br2 −0.82 and Br3 −0.71.", "The atoms' regions have mean volumes, in Å³, of: La 25.2, Fe 26.6 and Br 38.8.", "The remaining notes are on the crystal's structure and ground state.", "In its magnetic order, a distortion shifts atoms by up to 0.02 Å, which is averaged out in the structure that is given."]}, "run_times": {"this_property": ["Our DFT code, r²SCAN+rVV10 single point with Bader charges (28 atoms, 48 k-points, spin-polarised): 25 min on 32 vCPUs (Intel Xeon).", "Our DFT code, r²SCAN+rVV10 single point with Bader charges (28 atoms, 48 k-points, spin-polarised): 7.5 min on 16 vCPUs (Intel Xeon).", "Together these used 15 vCPU-hours."]}}